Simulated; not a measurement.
{"formula": "Fr2Al2Sb2O7", "space_group": "P-3m1", "property": "electric field gradients and quadrupole couplings", "method": {"name": "r²SCAN", "program": "dft", "known_error": "In our tests on 74 crystals, 83 quadrupole couplings of various elements lay typically 10% from the measured ones, and within 25% four times in five, though small ones can be far off."}, "notes": ["The gradients are for atoms at rest. Vzz is the tensor's principal value of largest size. A coupling is the size of eQVzz/h, for the isotope's tabulated quadrupole moment Q (Stone, IAEA, INDC(NDS)-0833, 2021). A site's number counts its element's sites in the structure's order.", "Spin–orbit coupling is left out, which can move the gradients at and beside Sb. In our tests it moved some heavy elements' by next to nothing, and Bi's in Bi₂Se₃ by over half.", "We haven't compared a gradient at Fr with measurement, so the known error doesn't cover it.", "The remaining notes are on the crystal's structure and ground state.", "Nearly all the compounds of Fr from which the hull is built are copies of like elements' compounds, so a missing competing phase is likelier than usual.", "The gap in r²SCAN is typically 20 to 30% too narrow, by our tests."], "values": {"sites": {"Fr": {"Vzz_1e21_V_per_m2": 12.0, "asymmetry": 0.0}, "Al": {"Vzz_1e21_V_per_m2": -1.01, "asymmetry": 0.0, "isotope": "27Al", "quadrupole_coupling_size_MHz": 3.59, "highest_NQR_line_MHz": 1.08}, "Sb": {"Vzz_1e21_V_per_m2": -32.2, "asymmetry": 0.0, "Vzz_axis": "along c", "isotope": "121Sb", "quadrupole_coupling_size_MHz": 423, "highest_NQR_line_MHz": 127}, "O1": {"Vzz_1e21_V_per_m2": 3.31, "asymmetry": 0.0, "isotope": "17O", "quadrupole_coupling_size_MHz": 2.05, "highest_NQR_line_MHz": 0.615}, "O2": {"Vzz_1e21_V_per_m2": 7.74, "asymmetry": 0.18, "isotope": "17O", "quadrupole_coupling_size_MHz": 4.79, "highest_NQR_line_MHz": 1.43}}}, "structure": {"cell": {"a": 5.739, "c": 9.33}, "sites": [["Fr", "2d", "1/3", "2/3", 0.3953], ["Al", "2c", 0, 0, 0.1829], ["Sb", "2d", "1/3", "2/3", 0.8592], ["O", "1a", 0, 0, 0], ["O", "6i", 0.1668, 0.8332, 0.7473]], "relaxed_in": "r²SCAN", "starting_structure": "a guess, made by putting other elements into another crystal's structure, with its cell estimated from like compounds, by learned potentials and a fit to DFT's volumes"}, "ground_state": {"method": "r²SCAN", "program": "dft", "energy_above_hull_meV_per_atom": 0, "magnetic_order": "none"}, "notes_on_the_results": {"notes": ["By Löwdin's projections, Sb's p orbital along the axis of Vzz holds 0.91 electrons, and the two across it 0.54 each on average. These counts move charge from anions to cations, so they compare only between sites with like neighbours, and to about 0.03 electron. In our tests such counts followed large changes of a gradient, but not always those of about 10%."]}, "run_times": {"this_property": ["r²SCAN single point with electric field gradients (13 atoms, 196 k-points): 24 s on 4 vCPUs (Intel Xeon).", "r²SCAN single point (13 atoms, 196 k-points): 27 s on 4 vCPUs (Intel Xeon).", "Together these used 3.4 vCPU-minutes."]}}